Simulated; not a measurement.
{"material": "CdS₀.₈₁₂₅Se₀.₁₈₇₅/InP on InP(110)", "family": "junctions between semiconductors of different families", "design": {"substrate": "InP", "face": "110", "first": "CdS0.8125Se0.1875", "second": "InP"}, "junction": "CdS₀.₈₁₂₅Se₀.₁₈₇₅/InP on InP(110)", "substrate": "InP", "face": "110", "method": "VASP. Each layer is strained to the substrate's lattice and relaxed in r²SCAN+rVV10. Its band edges are HSE06's, plus the shift that spin–orbit coupling gives the valence edge in r²SCAN. A superlattice of the two, relaxed in r²SCAN, lines them up. An alloy's conduction edge is the centre of its lowest unfolded valley. Its valence edge comes from the centre of its cell's three top levels, split again by the standard three-band formula, with its parents' calculated splitting under this strain and the cell's own strength of spin–orbit coupling.", "check_against_measurements": {"summary": "Against 14 measured junctions between families, the barrier for holes missed by 0.38 eV on average and by up to 0.75. Ten have germanium or its tin alloy as one side, six of them from one laboratory, and all ten steps came out too large in size. Only two join a III–V to a II–VI, and both came out about 0.2 eV too small. The other two, with silicon and copper chloride, came out 0.6 eV too small, and silicon-rich layers were left out of these rules after that was seen. Ten were measured on (001), where the offset depends on the interface's make-up, and all were calculated on (110). Barriers for electrons missed by 0.34 on average, their changes were no better than predicting none, and the gaps weren't scored.", "properties": {"barrier for holes": {"bar": "missed, with values 0.38 eV off on average against a bar of 0.34, though its error in a change is 0.17 where predicting no change has 0.49", "least_change_taken_as_resolved": "0.65 eV"}}, "failed": {"barrier for electrons": "an error in a change of 0.34 eV, against a bar of 0.17 and 0.33 for predicting no change"}}, "limits": "The atoms are at rest and the interfaces abrupt. Each layer is taken as coherent and uniform, whether or not it could be grown so. This method's gaps are mostly too small, by up to about 0.3 eV in cubic III–V compounds, 0.5 in cubic II–VI ones and 0.9 in ZnO, so it can close a narrow gap that is really open. Real interfaces between families mix and dope each other, which is left out. Against the centre of the top levels in cells of 256 atoms, in r²SCAN without spin–orbit coupling, an alloy's valence edge was mostly within 0.04 eV, but up to 0.12 too low in alloys of very unlike anions, whose highest, partly localised level lay up to 0.18 above it. The small cell also mixes the valleys, so the conduction edge can lie 0.3 eV above the cell's lowest level, and is then uncertain by about 0.1.", "definition": "A barrier is the step in energy that a carrier meets in passing from the first layer into the second, as the mean of the superlattice's two interfaces. For electrons it is the second layer's conduction edge less the first's, and for holes the first layer's valence edge less the second's.", "barriers_eV": {"HSE06": {"electrons": 0.214, "holes": -0.76}, "HSE06 with spin–orbit coupling": {"electrons": 0.214, "holes": -0.744}}, "alignment_as_calculated": "of type II, with electrons in the first layer and holes in the second, whose edges lie 1.17 eV apart, though its smaller barrier is near enough to zero for the method's error to change the type", "first_layer": {"material": "CdS0.8125Se0.1875", "cell": "one special quasirandom structure of 32 atoms", "unstrained_a_by_Vegards_law_A": 5.91, "mean_strain_in_plane_percent": -0.42, "strain_along_growth_axis_percent": 0.42, "mean_tensile_stress_in_plane_GPa": -0.3, "mean_bond_lengths_A": {"Cd–S": 2.539, "Cd–Se": 2.629}, "band_gap_eV": {"HSE06": 1.957, "HSE06 with spin–orbit coupling": 1.914}, "HSE06_valleys_above_conduction_edge_eV": {"Γ": [0.0], "L": [1.96, 1.96, 1.9, 1.9], "X": [2.35, 2.35, 2.32], "Δ": [2.44, 2.44, 2.42]}, "splitting_of_top_two_valence_bands_from_its_parents_under_this_strain_eV": 0.021, "small_cells_own_highest_level_above_the_valence_edge_eV": 0.027, "structure_before_relaxing": {"cell_A": [[8.323, 0.0, 0.0], [0.0, 11.77, 0.0], [0.0, 0.0, 8.379]], "symbols": ["Cd", "S", "Cd", "S", "Cd", "S", "Cd", "S", "Cd", "S", "Cd", "S", "Cd", "S", "Cd", "Se", "Cd", "S", "Cd", "S", "Cd", "S", "Cd", "Se", "Cd", "S", "Cd", "S", "Cd", "S", "Cd", "Se"], "positions_A": [[0.0, 0.0, 1.047], [0.0, 1.471, 3.142], [2.081, 2.942, 3.142], [2.081, 4.414, 1.047], [0.0, 0.0, 5.237], [0.0, 1.471, 7.332], [2.081, 2.942, 7.332], [2.081, 4.414, 5.237], [0.0, 5.885, 1.047], [0.0, 7.356, 3.142], [2.081, 8.828, 3.142], [2.081, 10.299, 1.047], [0.0, 5.885, 5.237], [0.0, 7.356, 7.332], [2.081, 8.828, 7.332], [2.081, 10.299, 5.237], [4.161, 0.0, 1.047], [4.161, 1.471, 3.142], [6.242, 2.942, 3.142], [6.242, 4.414, 1.047], [4.161, 0.0, 5.237], [4.161, 1.471, 7.332], [6.242, 2.942, 7.332], [6.242, 4.414, 5.237], [4.161, 5.885, 1.047], [4.161, 7.356, 3.142], [6.242, 8.828, 3.142], [6.242, 10.299, 1.047], [4.161, 5.885, 5.237], [4.161, 7.356, 7.332], [6.242, 8.828, 7.332], [6.242, 10.299, 5.237]]}, "structure_after_relaxing": {"cell_A": [[8.323, 0.0, 0.0], [0.0, 11.77, 0.0], [0.0, 0.0, 8.393]], "symbols": ["Cd", "S", "Cd", "S", "Cd", "S", "Cd", "S", "Cd", "S", "Cd", "S", "Cd", "S", "Cd", "Se", "Cd", "S", "Cd", "S", "Cd", "S", "Cd", "Se", "Cd", "S", "Cd", "S", "Cd", "S", "Cd", "Se"], "positions_A": [[0.005, -0.011, 1.049], [0.015, 1.485, 3.111], [2.081, 2.967, 3.141], [2.081, 4.406, 1.049], [-0.001, 0.116, 5.246], [0.015, 1.485, 7.381], [2.081, 2.968, 7.35], [2.081, 4.405, 5.246], [0.003, 5.857, 1.049], [0.008, 7.331, 3.118], [2.081, 8.793, 3.08], [2.081, 10.301, 1.049], [0.058, 5.94, 5.246], [0.008, 7.331, 7.374], [2.081, 8.793, 7.411], [2.081, 10.287, 5.246], [4.157, -0.011, 1.049], [4.146, 1.485, 3.111], [6.242, 2.911, 3.084], [6.242, 4.414, 1.049], [4.162, 0.116, 5.246], [4.146, 1.485, 7.381], [6.242, 2.911, 7.408], [6.242, 4.409, 5.246], [4.158, 5.857, 1.049], [4.154, 7.331, 3.118], [6.242, 8.78, 3.086], [6.242, 10.298, 1.049], [4.103, 5.94, 5.246], [4.154, 7.331, 7.374], [6.242, 8.78, 7.406], [6.242, 10.286, 5.246]]}}, "second_layer": {"material": "InP", "cell": "four atoms", "unstrained_a_by_Vegards_law_A": 5.885, "mean_strain_in_plane_percent": 0.0, "strain_along_growth_axis_percent": -0.0, "mean_tensile_stress_in_plane_GPa": -0.0, "mean_bond_lengths_A": {"In–P": 2.548}, "band_gap_eV": {"HSE06": 1.411, "HSE06 with spin–orbit coupling": 1.384}, "HSE06_valleys_above_conduction_edge_eV": {"Γ": [0.0], "L": [0.81, 0.81, 0.81, 0.81], "X": [0.97, 0.97, 0.97], "Δ": [1.04, 1.04, 1.04]}, "r2SCAN_splitting_of_top_two_valence_bands_eV": 0.0, "structure_before_relaxing": {"cell_A": [[4.161, 0.0, 0.0], [0.0, 5.885, 0.0], [0.0, 0.0, 4.161]], "symbols": ["In", "P", "In", "P"], "positions_A": [[0.0, 0.0, 1.04], [0.0, 1.471, 3.121], [2.081, 2.942, 3.121], [2.081, 4.414, 1.04]]}, "structure_after_relaxing": {"cell_A": [[4.161, 0.0, 0.0], [0.0, 5.885, 0.0], [0.0, 0.0, 4.161]], "symbols": ["In", "P", "In", "P"], "positions_A": [[0.0, 0.0, 1.04], [0.0, 1.471, 3.121], [2.081, 2.942, 3.121], [2.081, 4.414, 1.04]]}}, "superlattice_before_relaxing": {"cell_A": [[8.323, 0.0, 0.0], [0.0, 11.77, 0.0], [0.0, 0.0, 33.432]], "symbols": ["Cd", "S", "Cd", "S", "Cd", "S", "Cd", "S", "Cd", "S", "Cd", "S", "Cd", "S", "Cd", "Se", "Cd", "S", "Cd", "S", "Cd", "S", "Cd", "Se", "Cd", "S", "Cd", "S", "Cd", "S", "Cd", "Se", "Cd", "S", "Cd", "S", "Cd", "S", "Cd", "S", "Cd", "S", "Cd", "S", "Cd", "S", "Cd", "Se", "Cd", "S", "Cd", "S", "Cd", "S", "Cd", "Se", "Cd", "S", "Cd", "S", "Cd", "S", "Cd", "Se", "In", "P", "In", "P", "In", "P", "In", "P", "In", "P", "In", "P", "In", "P", "In", "P", "In", "P", "In", "P", "In", "P", "In", "P", "In", "P", "In", "P", "In", "P", "In", "P", "In", "P", "In", "P", "In", "P", "In", "P", "In", "P", "In", "P", "In", "P", "In", "P", "In", "P", "In", "P", "In", "P", "In", "P", "In", "P", "In", "P", "In", "P", "In", "P"], "positions_A": [[0.005, 11.759, 1.049], [0.015, 1.485, 3.111], [2.081, 2.967, 3.141], [2.081, 4.406, 1.049], [8.322, 0.116, 5.246], [0.015, 1.485, 7.381], [2.081, 2.968, 7.35], [2.081, 4.405, 5.246], [0.003, 5.857, 1.049], [0.008, 7.331, 3.118], [2.081, 8.793, 3.08], [2.081, 10.301, 1.049], [0.058, 5.94, 5.246], [0.008, 7.331, 7.374], [2.081, 8.793, 7.411], [2.081, 10.287, 5.246], [4.157, 11.759, 1.049], [4.146, 1.485, 3.111], [6.242, 2.911, 3.084], [6.242, 4.414, 1.049], [4.162, 0.116, 5.246], [4.146, 1.485, 7.381], [6.242, 2.911, 7.408], [6.242, 4.409, 5.246], [4.158, 5.857, 1.049], [4.154, 7.331, 3.118], [6.242, 8.78, 3.086], [6.242, 10.298, 1.049], [4.103, 5.94, 5.246], [4.154, 7.331, 7.374], [6.242, 8.78, 7.406], [6.242, 10.286, 5.246], [0.005, 11.759, 9.442], [0.015, 1.485, 11.504], [2.081, 2.967, 11.534], [2.081, 4.406, 9.442], [8.322, 0.116, 13.639], [0.015, 1.485, 15.774], [2.081, 2.968, 15.744], [2.081, 4.405, 13.639], [0.003, 5.857, 9.442], [0.008, 7.331, 11.511], [2.081, 8.793, 11.473], [2.081, 10.301, 9.442], [0.058, 5.94, 13.639], [0.008, 7.331, 15.767], [2.081, 8.793, 15.804], [2.081, 10.287, 13.639], [4.157, 11.759, 9.442], [4.146, 1.485, 11.504], [6.242, 2.911, 11.477], [6.242, 4.414, 9.442], [4.162, 0.116, 13.639], [4.146, 1.485, 15.774], [6.242, 2.911, 15.801], [6.242, 4.409, 13.639], [4.158, 5.857, 9.442], [4.154, 7.331, 11.511], [6.242, 8.78, 11.479], [6.242, 10.298, 9.442], [4.103, 5.94, 13.639], [4.154, 7.331, 15.767], [6.242, 8.78, 15.799], [6.242, 10.286, 13.639], [0.0, 0.0, 17.827], [0.0, 1.471, 19.907], [2.081, 2.942, 19.907], [2.081, 4.414, 17.827], [0.0, 0.0, 21.988], [0.0, 1.471, 24.069], [2.081, 2.942, 24.069], [2.081, 4.414, 21.988], [0.0, 0.0, 26.149], [0.0, 1.471, 28.23], [2.081, 2.942, 28.23], [2.081, 4.414, 26.149], [0.0, 0.0, 30.311], [0.0, 1.471, 32.391], [2.081, 2.942, 32.391], [2.081, 4.414, 30.311], [0.0, 5.885, 17.827], [0.0, 7.356, 19.907], [2.081, 8.828, 19.907], [2.081, 10.299, 17.827], [0.0, 5.885, 21.988], [0.0, 7.356, 24.069], [2.081, 8.828, 24.069], [2.081, 10.299, 21.988], [0.0, 5.885, 26.149], [0.0, 7.356, 28.23], [2.081, 8.828, 28.23], [2.081, 10.299, 26.149], [0.0, 5.885, 30.311], [0.0, 7.356, 32.391], [2.081, 8.828, 32.391], [2.081, 10.299, 30.311], [4.161, 0.0, 17.827], [4.161, 1.471, 19.907], [6.242, 2.942, 19.907], [6.242, 4.414, 17.827], [4.161, 0.0, 21.988], [4.161, 1.471, 24.069], [6.242, 2.942, 24.069], [6.242, 4.414, 21.988], [4.161, 0.0, 26.149], [4.161, 1.471, 28.23], [6.242, 2.942, 28.23], [6.242, 4.414, 26.149], [4.161, 0.0, 30.311], [4.161, 1.471, 32.391], [6.242, 2.942, 32.391], [6.242, 4.414, 30.311], [4.161, 5.885, 17.827], [4.161, 7.356, 19.907], [6.242, 8.828, 19.907], [6.242, 10.299, 17.827], [4.161, 5.885, 21.988], [4.161, 7.356, 24.069], [6.242, 8.828, 24.069], [6.242, 10.299, 21.988], [4.161, 5.885, 26.149], [4.161, 7.356, 28.23], [6.242, 8.828, 28.23], [6.242, 10.299, 26.149], [4.161, 5.885, 30.311], [4.161, 7.356, 32.391], [6.242, 8.828, 32.391], [6.242, 10.299, 30.311]]}, "superlattice_after_relaxing": {"cell_A": [[8.323, 0.0, 0.0], [0.0, 11.77, 0.0], [0.0, 0.0, 33.432]], "symbols": ["Cd", "S", "Cd", "S", "Cd", "S", "Cd", "S", "Cd", "S", "Cd", "S", "Cd", "S", "Cd", "Se", "Cd", "S", "Cd", "S", "Cd", "S", "Cd", "Se", "Cd", "S", "Cd", "S", "Cd", "S", "Cd", "Se", "Cd", "S", "Cd", "S", "Cd", "S", "Cd", "S", "Cd", "S", "Cd", "S", "Cd", "S", "Cd", "Se", "Cd", "S", "Cd", "S", "Cd", "S", "Cd", "Se", "Cd", "S", "Cd", "S", "Cd", "S", "Cd", "Se", "In", "P", "In", "P", "In", "P", "In", "P", "In", "P", "In", "P", "In", "P", "In", "P", "In", "P", "In", "P", "In", "P", "In", "P", "In", "P", "In", "P", "In", "P", "In", "P", "In", "P", "In", "P", "In", "P", "In", "P", "In", "P", "In", "P", "In", "P", "In", "P", "In", "P", "In", "P", "In", "P", "In", "P", "In", "P", "In", "P", "In", "P", "In", "P"], "positions_A": [[0.002, 11.75, 0.984], [0.016, 1.392, 3.115], [2.081, 2.876, 3.128], [2.081, 4.34, 1.031], [8.321, 0.023, 5.245], [0.014, 1.393, 7.378], [2.081, 2.88, 7.335], [2.081, 4.314, 5.23], [0.003, 5.858, 0.965], [0.01, 7.228, 3.116], [2.081, 8.693, 3.046], [2.081, 10.229, 1.012], [0.056, 5.85, 5.246], [0.008, 7.243, 7.371], [2.081, 8.711, 7.386], [2.081, 10.193, 5.211], [4.16, 11.75, 0.984], [4.145, 1.392, 3.115], [6.242, 2.816, 3.048], [6.242, 4.344, 1.005], [4.163, 0.023, 5.245], [4.147, 1.393, 7.378], [6.242, 2.826, 7.384], [6.242, 4.314, 5.214], [4.159, 5.858, 0.965], [4.151, 7.228, 3.117], [6.242, 8.67, 3.062], [6.242, 10.225, 1.031], [4.106, 5.85, 5.246], [4.154, 7.243, 7.371], [6.242, 8.696, 7.382], [6.242, 10.191, 5.215], [0.004, 11.669, 9.443], [0.015, 1.39, 11.51], [2.081, 2.876, 11.523], [2.081, 4.315, 9.431], [8.321, 0.013, 13.641], [0.013, 1.424, 15.771], [2.081, 2.97, 15.804], [2.081, 4.309, 13.624], [0.003, 5.769, 9.443], [0.008, 7.238, 11.518], [2.081, 8.704, 11.464], [2.081, 10.208, 9.428], [0.055, 5.839, 13.642], [0.008, 7.269, 15.768], [2.081, 8.792, 15.878], [2.081, 10.186, 13.633], [4.157, 11.669, 9.443], [4.147, 1.39, 11.51], [6.242, 2.82, 11.467], [6.242, 4.322, 9.428], [4.163, 0.013, 13.641], [4.148, 1.424, 15.771], [6.242, 2.913, 15.881], [6.242, 4.305, 13.635], [4.158, 5.769, 9.443], [4.154, 7.238, 11.518], [6.242, 8.689, 11.466], [6.242, 10.206, 9.428], [4.107, 5.839, 13.642], [4.153, 7.269, 15.768], [6.242, 8.775, 15.864], [6.242, 10.185, 13.627], [0.002, 0.015, 17.894], [-0.002, 1.567, 19.91], [2.081, 3.036, 19.918], [2.081, 4.47, 17.827], [0.0, 0.093, 21.994], [0.0, 1.565, 24.073], [2.081, 3.035, 24.081], [2.081, 4.505, 22.001], [0.0, 0.091, 26.151], [0.0, 1.563, 28.229], [2.081, 3.034, 28.241], [2.081, 4.505, 26.161], [0.0, 0.099, 30.313], [-0.001, 1.52, 32.412], [2.081, 2.947, 32.331], [2.081, 4.509, 30.325], [0.002, 5.896, 17.909], [-0.001, 7.46, 19.913], [2.081, 8.93, 19.935], [2.081, 10.358, 17.844], [0.0, 5.978, 21.992], [0.0, 7.448, 24.073], [2.081, 8.917, 24.087], [2.081, 10.393, 22.015], [0.0, 5.975, 26.151], [0.0, 7.446, 28.228], [2.081, 8.917, 28.236], [2.081, 10.392, 26.161], [0.0, 5.983, 30.314], [-0.001, 7.412, 32.408], [2.081, 8.838, 32.315], [2.081, 10.397, 30.313], [4.16, 0.015, 17.894], [4.163, 1.567, 19.91], [6.242, 3.041, 19.936], [6.242, 4.475, 17.851], [4.161, 0.093, 21.994], [4.161, 1.565, 24.073], [6.242, 3.033, 24.087], [6.242, 4.508, 22.014], [4.161, 0.091, 26.151], [4.161, 1.563, 28.229], [6.242, 3.033, 28.236], [6.242, 4.507, 26.161], [4.161, 0.099, 30.313], [4.163, 1.52, 32.412], [6.242, 2.949, 32.314], [6.242, 4.512, 30.314], [4.159, 5.896, 17.909], [4.162, 7.46, 19.913], [6.242, 8.935, 19.926], [6.242, 10.357, 17.826], [4.161, 5.978, 21.992], [4.161, 7.448, 24.073], [6.242, 8.917, 24.084], [6.242, 10.393, 22.011], [4.161, 5.975, 26.151], [4.161, 7.446, 28.228], [6.242, 8.917, 28.238], [6.242, 10.391, 26.161], [4.161, 5.983, 30.314], [4.162, 7.412, 32.408], [6.242, 8.843, 32.324], [6.242, 10.398, 30.317]]}, "run_times": ["r²SCAN+rVV10 relaxation of a strained layer in VASP, 2 runs (4 to 32 atoms): 53 to 1,512 s each on 16 vCPUs (AMD EPYC, Intel Xeon).", "r²SCAN and HSE06 levels of a strained layer in VASP, 2 runs (4 to 32 atoms): 90 to 2,145 s each on 16 vCPUs (AMD EPYC, Intel Xeon).", "r²SCAN levels of a strained layer, without and with spin–orbit coupling, in VASP, 2 runs (4 to 32 atoms): 52 to 844 s each on 16 vCPUs (AMD EPYC, Intel Xeon).", "r²SCAN relaxation of the superlattice in VASP, 2 runs (128 atoms): 3,513 to 5,231 s each on 60 vCPUs (AMD EPYC)."]}